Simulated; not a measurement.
{"formula": "VPd6Au5", "space_group": "Cmmm", "property": "altermagnetism and spin splitting", "method": {"name": "r²SCAN", "program": "dft", "known_error": "Its classing of a given order agreed with a second analysis for all 137 antiferromagnets in our tests, so it is as sure as the calculated order and structure."}, "notes": ["The values leave out spin–orbit coupling.", "The remaining notes are on the crystal's structure and ground state.", "r²SCAN can give a metal moments that are too large, or that the real one lacks, and can choose the wrong order."], "caution": "The crystal's structure or ground state is in some doubt; see the notes after the results.", "structure": {"cell": {"a": 4.024, "b": 12.168, "c": 7.787}, "sites": [["V", "2a", 0, 0, 0], ["Pd", "4l", 0, 0.5, 0.2383], ["Pd", "8n", 0, 0.1646, 0.2451], ["Au", "2d", 0, 0, 0.5], ["Au", "4i", 0, 0.3362, 0], ["Au", "4j", 0, 0.3346, 0.5]], "relaxed_in": "r²SCAN", "starting_structure": "a calculated one from the Alexandria database"}, "values": {"is_altermagnet": false, "largest_spin_moment_within_a_sphere_μB": 1.82}, "ground_state": {"method": "r²SCAN", "program": "dft", "energy_above_hull_meV_per_atom": 0, "magnetic_order": "antiferromagnetic"}, "notes_on_the_results": {"notes": ["In the calculated order, spins are parallel out to 4.02 Å, and opposed in all of the V–V pairs at 6.41 Å and in all at 7.79 Å. The real crystal's pattern can be another.", "It isn't an altermagnet, since a translation takes one spin's atoms to the other's, which makes the two spins' bands the same at every k-point. None of the orders that were searched is one.", "The remaining notes are on the crystal's structure and ground state.", "Relaxing the crystal in its magnetic order failed or led to another order, so its structure is not its own minimum."]}}